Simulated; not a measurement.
{"formula": "La3Ni2Si3", "space_group": "Cmcm", "property": "orbital make-up of the electronic states", "method": {"name": "r²SCAN, with Löwdin's projections of the states", "program": "our DFT code", "known_error": "In our tests on 61 crystals, our DFT code and VASP agreed within 0.05 eV on a centre and 1 point on a share nine times in ten, but another choice of orbitals often changes a share by 10 to 60% of itself, and typically moves a centre by 0.1 eV, or by 0.3 for an early metal's d and 0.7 for a metal's p."}, "notes": ["Our DFT code projects the states on free atoms' orbitals, made orthogonal by Löwdin's method, and our own script averages over energy, so counts and shares are approximate.", "A shell's centre is the mean energy of the middle 80% of its filled states, over all its element's atoms, and its marks are the means around their 10% and 90% points. Its count includes its share of the bonds, so a formally empty shell has one too.", "Energies are from the Fermi level, and states are counted down to −12 eV, or −17 for La 5d and Si 3p. A shell may have gaps between its marks, so its centre is a mean and needn't be a level. Weight in a distant band can pull a mark far out, and the centre too.", "Densities of states are of both spins, and are converged to about 5%, except beside narrow peaks and in dips. Those at the Fermi level are averaged over about 0.1 eV, so beside a steep edge they take in its tail.", "The rest of the states lies in shells that aren't named, such as most elements' outer s, or in no orbital, as between the atoms. Most metals' empty p shells aren't projected on, so their neighbours' counts and shares take in part of that weight.", "The d shell of La is wide enough to take in part of the neighbours' states, so its weight in the filled states and at the Fermi level can be too high.", "The f shell of La is empty in the free atom, so its count is mixed in from other states, and its weight in the filled states and at the Fermi level depends much on the projection."], "values": {"filled_shells": {"La 5d": {"electrons_per_atom": 2.2, "centre_eV": -2.29, "lower_mark_eV": -6.8, "upper_mark_eV": -0.4}, "La 4f": {"electrons_per_atom": 0.2, "centre_eV": -1.45, "lower_mark_eV": -4.1, "upper_mark_eV": -0.2}, "Ni 3d": {"electrons_per_atom": 8.9, "centre_eV": -1.82, "lower_mark_eV": -2.8, "upper_mark_eV": -0.8}, "Si 3p": {"electrons_per_atom": 3.0, "centre_eV": -2.29, "lower_mark_eV": -5.3, "upper_mark_eV": -0.5}}, "states_at_the_fermi_level_per_eV_per_atom": 0.53, "mean_states_per_eV_per_atom_in_ranges_from_the_fermi_level": {"−1.5 to 0 eV": 0.93, "−0.3 to 0 eV": 0.73, "0 to 0.3 eV": 0.43, "0 to 1.5 eV": 0.58}, "shares_at_the_fermi_level_percent": {"La 5d": 33, "Si 3p": 30, "Ni 3d": 24, "La 4f": 5, "the rest": 9}, "states_at_the_fermi_level_per_eV_per_atom_of_its_element": {"La 5d": 0.46, "La 4f": 0.065, "Ni 3d": 0.51, "Si 3p": 0.43}}, "structure": {"cell": {"a": 4.139, "b": 11.009, "c": 15.388}, "sites": [["La", "4c", 0, 0.0639, 0.25], ["La", "8f", 0, 0.3525, 0.0936], ["Ni", "8f", 0, 0.3619, 0.6199], ["Si", "4c", 0, 0.7674, 0.25], ["Si", "8f", 0, 0.0787, 0.0539]], "relaxed_in": "r²SCAN", "starting_structure": "a calculated one from the Alexandria database"}, "ground_state": {"method": "r²SCAN", "program": "our DFT code", "energy_above_hull_meV_per_atom": 33, "magnetic_order": "none"}, "notes_on_the_results": {"notes": ["Within 1.5 eV of the Fermi level the density of states, per eV and atom and averaged over about 0.1 eV, is highest (1.52) at the lower end of that range. Within 1.5 eV of the Fermi level it is lowest (0.33) at +1.45 eV."]}, "run_times": {"this_property": ["Our DFT code, r²SCAN single point with density of states (16 atoms, 243 k-points, 1,445-point k-mesh for the density of states): 67 s on 16 vCPUs (AMD EPYC)."]}}